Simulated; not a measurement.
{"formula": "TeF4", "space_group": "P2_12_12_1", "property": "shifts of the vibrations at Γ with pressure", "method": {"name": "harmonic modes at Γ, from force constants by displacements in r²SCAN+rVV10, in cells with 2% less and more volume, with the shape and atoms relaxed", "program": "The DFT code, with our own scripts for the modes and their slopes", "known_error": "In our tests on 14 insulators without moments, half of 62 measured slopes, all under 10 cm⁻¹ per GPa, were met within 0.4, and nine in ten within 1.1."}, "notes": ["A Grüneisen parameter is −d ln ν/d ln V, and a slope is that times the frequency over the bulk modulus, both at zero pressure and 0 K.", "Under 50 cm⁻¹ neither a Grüneisen parameter nor a slope counts as a value, since a small error in the forces can change them much.", "In our tests, two codes' Grüneisen parameters differed by up to 0.15 for lines above 170 cm⁻¹, and mostly by up to 0.4 for those from 90 to 150, and none under 90 was compared. For a line near 90 cm⁻¹ that pressure softens fast, they were −5.9 and −4.4.", "Polar modes are taken at their transverse frequencies.", "The values leave out spin–orbit coupling.", "The remaining notes are on the crystal's structure and ground state.", "The gap of a halide in r²SCAN+rVV10 is typically 25 to 35% too narrow, by our tests.", "With spin–orbit coupling a gap in r²SCAN+rVV10 is usually too narrow, so it needn't be nearer the real one than the gap without."], "caution": "The crystal's structure or ground state is in some doubt; see the notes after the results.", "structure": {"cell": {"a": 4.894, "b": 6.444, "c": 8.974}, "sites": [["Te", "4a", 0.1484, -0.0064, 0.3707], ["F", "4a", 0.1214, 0.678, 0.252], ["F", "4a", 0.0099, 0.1161, 0.9391], ["F", "4a", 0.1641, 0.974, 0.6913], ["F", "4a", 0.2113, 0.745, 0.926]], "relaxed_in": "r²SCAN+rVV10", "starting_structure": "a measured one from the Crystallography Open Database"}, "values": {"highest_mode_slope_cm-1_per_GPa": 0.2, "highest_mode_gruneisen_parameter": 0.01, "least_gruneisen_parameter_of_modes_from_50_cm-1": -0.3, "modes": [{"frequency_cm-1": 43, "symmetry": "A", "allowed_in": "Raman", "gruneisen_parameter": null, "slope_cm-1_per_GPa": null, "kinetic_energy_and_motion": "F 50%, Te 50%"}, {"frequency_cm-1": 59, "symmetry": "B1", "allowed_in": "Raman and infrared", "gruneisen_parameter": 1.2, "slope_cm-1_per_GPa": 3.5, "kinetic_energy_and_motion": "Te 59%, F 41%"}, {"frequency_cm-1": 61, "symmetry": "A", "allowed_in": "Raman", "gruneisen_parameter": 1.6, "slope_cm-1_per_GPa": 5.2, "kinetic_energy_and_motion": "F 59%, Te 41%"}, {"frequency_cm-1": 65, "symmetry": "A", "allowed_in": "Raman", "gruneisen_parameter": 2.4, "slope_cm-1_per_GPa": 8.0, "kinetic_energy_and_motion": "Te 57%, F 43%"}, {"frequency_cm-1": 69, "symmetry": "B2", "allowed_in": "Raman and infrared", "gruneisen_parameter": 1.7, "slope_cm-1_per_GPa": 6.1, "kinetic_energy_and_motion": "F 56%, Te 44%"}, {"frequency_cm-1": 76, "symmetry": "B3", "allowed_in": "Raman and infrared", "gruneisen_parameter": 2.5, "slope_cm-1_per_GPa": 9.8, "kinetic_energy_and_motion": "Te 62%, F 38%"}, {"frequency_cm-1": 79, "symmetry": "B1", "allowed_in": "Raman and infrared", "gruneisen_parameter": 2.3, "slope_cm-1_per_GPa": 9.6, "kinetic_energy_and_motion": "F 64%, Te 36%"}, {"frequency_cm-1": 90, "symmetry": "B2", "allowed_in": "Raman and infrared", "gruneisen_parameter": 2.2, "slope_cm-1_per_GPa": 10.2, "kinetic_energy_and_motion": "F 57%, Te 43%"}, {"frequency_cm-1": 91, "symmetry": "B3", "allowed_in": "Raman and infrared", "gruneisen_parameter": 2.3, "slope_cm-1_per_GPa": 10.8, "kinetic_energy_and_motion": "F 78%, Te 22%"}, {"frequency_cm-1": 109, "symmetry": "B3", "allowed_in": "Raman and infrared", "gruneisen_parameter": 2.9, "slope_cm-1_per_GPa": 16.4, "kinetic_energy_and_motion": "F 91%"}, {"frequency_cm-1": 110, "symmetry": "B2", "allowed_in": "Raman and infrared", "gruneisen_parameter": 2.0, "slope_cm-1_per_GPa": 11.6, "kinetic_energy_and_motion": "F 72%, Te 28%"}, {"frequency_cm-1": 113, "symmetry": "A", "allowed_in": "Raman", "gruneisen_parameter": 2.7, "slope_cm-1_per_GPa": 16.0, "kinetic_energy_and_motion": "F 83%, Te 17%"}, {"frequency_cm-1": 113, "symmetry": "B1", "allowed_in": "Raman and infrared", "gruneisen_parameter": 1.9, "slope_cm-1_per_GPa": 10.9, "kinetic_energy_and_motion": "F 90%"}, {"frequency_cm-1": 127, "symmetry": "A", "allowed_in": "Raman", "gruneisen_parameter": 1.4, "slope_cm-1_per_GPa": 9.3, "kinetic_energy_and_motion": "F 93%"}, {"frequency_cm-1": 130, "symmetry": "B1", "allowed_in": "Raman and infrared", "gruneisen_parameter": 1.0, "slope_cm-1_per_GPa": 6.6, "kinetic_energy_and_motion": "F 99%"}, {"frequency_cm-1": 134, "symmetry": "B2", "allowed_in": "Raman and infrared", "gruneisen_parameter": 2.4, "slope_cm-1_per_GPa": 16.7, "kinetic_energy_and_motion": "F 92%"}, {"frequency_cm-1": 148, "symmetry": "A", "allowed_in": "Raman", "gruneisen_parameter": 0.5, "slope_cm-1_per_GPa": 3.6, "kinetic_energy_and_motion": "F 66%, Te 34%"}, {"frequency_cm-1": 153, "symmetry": "B3", "allowed_in": "Raman and infrared", "gruneisen_parameter": 1.5, "slope_cm-1_per_GPa": 12.3, "kinetic_energy_and_motion": "F 99%"}, {"frequency_cm-1": 164, "symmetry": "B1", "allowed_in": "Raman and infrared", "gruneisen_parameter": 1.3, "slope_cm-1_per_GPa": 10.9, "kinetic_energy_and_motion": "F 93%"}, {"frequency_cm-1": 167, "symmetry": "B2", "allowed_in": "Raman and infrared", "gruneisen_parameter": 0.7, "slope_cm-1_per_GPa": 6.3, "kinetic_energy_and_motion": "F 84%, Te 16%"}, {"frequency_cm-1": 168, "symmetry": "B3", "allowed_in": "Raman and infrared", "gruneisen_parameter": 1.2, "slope_cm-1_per_GPa": 10.3, "kinetic_energy_and_motion": "F 92%"}, {"frequency_cm-1": 185, "symmetry": "B3", "allowed_in": "Raman and infrared", "gruneisen_parameter": 1.07, "slope_cm-1_per_GPa": 10.2, "kinetic_energy_and_motion": "Te 52%, F 48%"}, {"frequency_cm-1": 191, "symmetry": "B1", "allowed_in": "Raman and infrared", "gruneisen_parameter": 0.89, "slope_cm-1_per_GPa": 8.8, "kinetic_energy_and_motion": "F 54%, Te 46%"}, {"frequency_cm-1": 193, "symmetry": "A", "allowed_in": "Raman", "gruneisen_parameter": 0.54, "slope_cm-1_per_GPa": 5.4, "kinetic_energy_and_motion": "F 99%"}, {"frequency_cm-1": 212, "symmetry": "B2", "allowed_in": "Raman and infrared", "gruneisen_parameter": 0.3, "slope_cm-1_per_GPa": 3.3, "kinetic_energy_and_motion": "F 88%"}, {"frequency_cm-1": 224, "symmetry": "A", "allowed_in": "Raman", "gruneisen_parameter": 0.41, "slope_cm-1_per_GPa": 4.8, "kinetic_energy_and_motion": "F 70%, Te 30%"}, {"frequency_cm-1": 225, "symmetry": "B2", "allowed_in": "Raman and infrared", "gruneisen_parameter": 0.87, "slope_cm-1_per_GPa": 10.2, "kinetic_energy_and_motion": "F 83%, Te 17%"}, {"frequency_cm-1": 245, "symmetry": "A", "allowed_in": "Raman", "gruneisen_parameter": 1.31, "slope_cm-1_per_GPa": 16.7, "kinetic_energy_and_motion": "F 84%, Te 16%"}, {"frequency_cm-1": 252, "symmetry": "B1", "allowed_in": "Raman and infrared", "gruneisen_parameter": 0.36, "slope_cm-1_per_GPa": 4.7, "kinetic_energy_and_motion": "F 82%, Te 18%"}, {"frequency_cm-1": 255, "symmetry": "B2", "allowed_in": "Raman and infrared", "gruneisen_parameter": 1.13, "slope_cm-1_per_GPa": 15.0, "kinetic_energy_and_motion": "F 85%"}, {"frequency_cm-1": 259, "symmetry": "B3", "allowed_in": "Raman and infrared", "gruneisen_parameter": 0.4, "slope_cm-1_per_GPa": 5.4, "kinetic_energy_and_motion": "F 89%"}, {"frequency_cm-1": 264, "symmetry": "A", "allowed_in": "Raman", "gruneisen_parameter": 0.54, "slope_cm-1_per_GPa": 7.4, "kinetic_energy_and_motion": "F 98%"}, {"frequency_cm-1": 277, "symmetry": "B2", "allowed_in": "Raman and infrared", "gruneisen_parameter": 0.52, "slope_cm-1_per_GPa": 7.5, "kinetic_energy_and_motion": "F 91%"}, {"frequency_cm-1": 279, "symmetry": "B3", "allowed_in": "Raman and infrared", "gruneisen_parameter": 0.4, "slope_cm-1_per_GPa": 5.8, "kinetic_energy_and_motion": "F 86%"}, {"frequency_cm-1": 293, "symmetry": "B1", "allowed_in": "Raman and infrared", "gruneisen_parameter": 0.44, "slope_cm-1_per_GPa": 6.7, "kinetic_energy_and_motion": "F 85%, Te 15%"}, {"frequency_cm-1": 298, "symmetry": "B3", "allowed_in": "Raman and infrared", "gruneisen_parameter": 0.37, "slope_cm-1_per_GPa": 5.7, "kinetic_energy_and_motion": "F 92%"}, {"frequency_cm-1": 299, "symmetry": "B1", "allowed_in": "Raman and infrared", "gruneisen_parameter": 0.67, "slope_cm-1_per_GPa": 10.4, "kinetic_energy_and_motion": "F 98%"}, {"frequency_cm-1": 307, "symmetry": "A", "allowed_in": "Raman", "gruneisen_parameter": 0.22, "slope_cm-1_per_GPa": 3.6, "kinetic_energy_and_motion": "F 90%"}, {"frequency_cm-1": 314, "symmetry": "B2", "allowed_in": "Raman and infrared", "gruneisen_parameter": 0.22, "slope_cm-1_per_GPa": 3.6, "kinetic_energy_and_motion": "F 90%"}, {"frequency_cm-1": 321, "symmetry": "B1", "allowed_in": "Raman and infrared", "gruneisen_parameter": 0.51, "slope_cm-1_per_GPa": 8.5, "kinetic_energy_and_motion": "F 93%"}, {"frequency_cm-1": 324, "symmetry": "B3", "allowed_in": "Raman and infrared", "gruneisen_parameter": 0.56, "slope_cm-1_per_GPa": 9.4, "kinetic_energy_and_motion": "F 95%"}, {"frequency_cm-1": 362, "symmetry": "B2", "allowed_in": "Raman and infrared", "gruneisen_parameter": 0.71, "slope_cm-1_per_GPa": 13.3, "kinetic_energy_and_motion": "F 99%"}, {"frequency_cm-1": 369, "symmetry": "A", "allowed_in": "Raman", "gruneisen_parameter": 0.71, "slope_cm-1_per_GPa": 13.5, "kinetic_energy_and_motion": "F 99%"}, {"frequency_cm-1": 383, "symmetry": "B1", "allowed_in": "Raman and infrared", "gruneisen_parameter": 0.55, "slope_cm-1_per_GPa": 10.9, "kinetic_energy_and_motion": "F 94%; stretches Te–F"}, {"frequency_cm-1": 402, "symmetry": "B3", "allowed_in": "Raman and infrared", "gruneisen_parameter": 0.13, "slope_cm-1_per_GPa": 2.7, "kinetic_energy_and_motion": "F 95%; stretches Te–F"}, {"frequency_cm-1": 545, "symmetry": "A", "allowed_in": "Raman", "gruneisen_parameter": -0.3, "slope_cm-1_per_GPa": -8.4, "kinetic_energy_and_motion": "F 90%; stretches Te–F"}, {"frequency_cm-1": 546, "symmetry": "B2", "allowed_in": "Raman and infrared", "gruneisen_parameter": -0.22, "slope_cm-1_per_GPa": -6.3, "kinetic_energy_and_motion": "F 91%; stretches Te–F"}, {"frequency_cm-1": 546, "symmetry": "B1", "allowed_in": "Raman and infrared", "gruneisen_parameter": -0.2, "slope_cm-1_per_GPa": -5.7, "kinetic_energy_and_motion": "F 91%; stretches Te–F"}, {"frequency_cm-1": 557, "symmetry": "B3", "allowed_in": "Raman and infrared", "gruneisen_parameter": -0.3, "slope_cm-1_per_GPa": -8.7, "kinetic_energy_and_motion": "F 88%; stretches Te–F"}, {"frequency_cm-1": 596, "symmetry": "A", "allowed_in": "Raman", "gruneisen_parameter": -0.06, "slope_cm-1_per_GPa": -1.7, "kinetic_energy_and_motion": "F 89%; stretches Te–F"}, {"frequency_cm-1": 597, "symmetry": "B2", "allowed_in": "Raman and infrared", "gruneisen_parameter": -0.09, "slope_cm-1_per_GPa": -2.9, "kinetic_energy_and_motion": "F 87%; stretches Te–F"}, {"frequency_cm-1": 602, "symmetry": "B1", "allowed_in": "Raman and infrared", "gruneisen_parameter": -0.03, "slope_cm-1_per_GPa": -1.0, "kinetic_energy_and_motion": "F 92%; stretches Te–F"}, {"frequency_cm-1": 618, "symmetry": "B3", "allowed_in": "Raman and infrared", "gruneisen_parameter": 0.12, "slope_cm-1_per_GPa": 4.0, "kinetic_energy_and_motion": "F 86%; stretches Te–F"}, {"frequency_cm-1": 634, "symmetry": "A", "allowed_in": "Raman", "gruneisen_parameter": -0.15, "slope_cm-1_per_GPa": -5.0, "kinetic_energy_and_motion": "F 88%; stretches Te–F"}, {"frequency_cm-1": 638, "symmetry": "B1", "allowed_in": "Raman and infrared", "gruneisen_parameter": -0.15, "slope_cm-1_per_GPa": -5.1, "kinetic_energy_and_motion": "F 88%; stretches Te–F"}, {"frequency_cm-1": 663, "symmetry": "B2", "allowed_in": "Raman and infrared", "gruneisen_parameter": -0.03, "slope_cm-1_per_GPa": -1.0, "kinetic_energy_and_motion": "F 87%; stretches Te–F"}, {"frequency_cm-1": 672, "symmetry": "B3", "allowed_in": "Raman and infrared", "gruneisen_parameter": 0.01, "slope_cm-1_per_GPa": 0.2, "kinetic_energy_and_motion": "F 86%; stretches Te–F"}], "bulk_modulus_GPa": 19, "percent_change_of_axes_for_1_percent_of_volume": {"a": 0.56, "b": 0.04, "c": 0.39}}, "ground_state": {"method": "r²SCAN+rVV10", "program": "dft", "energy_above_hull_meV_per_atom": 0, "magnetic_order": "none"}, "notes_on_the_results": {"notes": ["A separate calculation of its harmonic spectrum, by frozen waves, found no imaginary mode at its own wavevectors.", "The remaining notes are on the crystal's structure and ground state.", "Its volume ends 12% smaller and its cell's a ends 9% shorter than in the measured structure from which it began. The calculation leaves out thermal and zero-point expansion."]}, "run_times": {"this_property": ["r²SCAN+rVV10 relaxation in a fixed cell, 8 runs (20 atoms, 144 k-points): from 15 s (1 step) to 43 s (7 steps) on 16 vCPUs (AMD EPYC), summing to 3.9 min.", "r²SCAN+rVV10 finite-difference Γ-point phonons with their ground state, 2 runs (20 atoms, 36 k-points): 89 to 99 s each on 16 vCPUs (AMD EPYC).", "r²SCAN+rVV10 finite-difference Γ-point phonons with their ground state (20 atoms, 36 k-points): 4.7 min on 4 vCPUs (AMD EPYC).", "Together these used 2.2 vCPU-hours."]}}